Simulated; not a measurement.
{"formula": "ZrPt3", "space_group": "P6_3/mmc", "property": "optical response and colour of a metal", "method": {"name": "r²SCAN", "program": "dft", "known_error": "In our tests on 21 metals, its reflectance near 633 nm missed the measured one by 4 percentage points in the median, but by 19 to 28 in copper, TiN and AuAl₂, and in an earlier test by 38 in VN."}, "notes": ["The spectrum is that of independent particles, without local fields or spin–orbit coupling. The free electrons' damping isn't calculated, but taken as 0.1 eV. The transitions between bands are smeared by 0.1 eV, and their lifetimes, which would smooth peaks and dips, are left out.", "A reflectance is a flat surface's at normal incidence, and the colour is that of its mirror reflection in daylight. They and ε are means over polarisations. The film is free-standing and has that mean ε, and the sunlight is AM1.5G. The sphere is far smaller than the wavelength, and a value for a range is a mean over photon energy.", "The lowest plasmon is taken as the first energy at which ε₁ rises through zero with an ε₂ under 2, or under 5 if that zero is sharp. The strongest peak of energy loss can lie far higher. Over 8 eV ε₁ often grazes zero, so the plasmon can be many eV wide, and another zero could have counted. Its energy hasn't been tested against measurement."], "values": {"unscreened_plasma_energy_of_free_electrons_eV": 2.19, "least_unscreened_plasma_energy_over_polarisations_eV": 1.98, "polarisation_of_plasmon_and_onset": "along c", "lowest_plasmon_eV": 12.9, "interband_onset_eV": null, "reflectance_percent": {"450 nm": 58, "550 nm": 56, "633 nm": 56, "650 nm": 56}, "permittivity_at_633_nm": {"ε1": 17, "ε2": 31}, "interband_ε2": {"0.5 eV": 12, "0.75 eV": 18, "1 eV": 21, "1.25 eV": 29, "1.5 eV": 30, "2 eV": 30, "3 eV": 30, "5 eV": 12}, "colour_CIELAB": {"L*": 79, "a*": 2, "b*": -2, "C*": 3}, "sunlight_absorbed_by_an_opaque_piece_percent": 44, "daylight_through_a_10_nm_film_percent": 14, "width_of_hyperbolic_range_eV": 0.0, "absorption_of_a_small_sphere_in_water_um2_per_um3": {"400 to 700 nm": 7.0, "700 to 1350 nm": 2.2}, "mean_interband_ε2_from_800_to_2500_nm": 22}, "structure": {"cell": {"a": 5.688, "c": 9.296}, "sites": [["Zr", "2a", 0, 0, 0], ["Zr", "2c", "1/3", "2/3", 0.25], ["Pt", "6g", 0.5, 0, 0], ["Pt", "6h", 0.8298, 0.6596, 0.25]], "relaxed_in": "r²SCAN", "starting_structure": "a calculated one from the Materials Project"}, "ground_state": {"method": "r²SCAN", "program": "dft", "energy_above_hull_meV_per_atom": 0, "magnetic_order": "none"}, "notes_on_the_results": {"notes": ["The free electrons' plasma energy is 2.19 eV (2.0 across c and 2.6 along c). The plasmon is given for light polarised along c, where the crystal conducts best. That polarisation's ε₁ first rises through zero at 0.35 eV, but with an ε₂ of 33 that is too damped to count as a plasmon. The lowest zero that is sharp, or has little loss, is the plasmon at 12.90 eV.", "Up to 8 eV, the mean ε₂ of the transitions between bands has local peaks of 32 at 1.7 eV and 33 at 2.8 eV. For light polarised along c, the ε₂ of the transitions between bands is already over 1 at 0.3 eV, the lowest energy that is looked at, so no onset is given. A clear window, in which it stays under 1 just above the plasmon, is looked for only where the plasmon lies under 5 eV.", "At 633 nm, depending on the polarisation, it reflects 57% across c and 54% along c, a contrast of 3 points.", "The absorption of a small sphere of it in water has no strong, clear peak between 0.5 and 5 eV, but rises to 44 μm² per μm³ by 5 eV. The sphere's plasmon needs ε₁ near −3.5 and a small ε₂.", "From 2.86 eV to 3.27 eV, ε₁ is negative for one polarisation and positive for another, and that is the widest of several such stretches. But to count as hyperbolic it has to be larger in size than ε₂ in both, and no such range is 0.05 eV wide. Within that stretch it comes nearest at 2.96 eV, where ε is 6.1 + 32i across c and −5.6 + 29i along c."]}, "run_times": {"this_property": ["r²SCAN single point with independent-particle optics (16 atoms, 320 k-points, 158 empty bands): 38 min on 4 vCPUs (AMD EPYC)."]}}